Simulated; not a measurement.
{"formula": "La3Pt5Zn6", "space_group": "Pmmn", "property": "plasma frequency and Fermi velocity", "method": {"name": "r²SCAN", "program": "The DFT code and BoltzTraP2 26.3.1", "known_error": "In our tests on 28 metals, its plasma frequencies missed the measured ones by 13% in the median and were mostly too high, most of all in the magnets Fe and FeSn, at 1.7 and 2.6 times the measured."}, "notes": ["BoltzTraP2 interpolated the bands from 3230 irreducible k-points. The sums over the Fermi surface are at 300 K, without spin–orbit coupling. The plasma frequency is Drude's, unscreened. All electrons are taken to have one mean free path λ, which isn't calculated. Correlations that make electrons heavier are left out."], "values": {"plasma_frequency_eV": 3.4, "rms_fermi_velocity_1e5_m_per_s": 4.01, "resistivity_times_mean_free_path_1e-16_ohm_m2": 18.7, "lowest_plasma_frequency_eV": 2.08, "highest_plasma_frequency_eV": 4.56, "resistivity_times_mean_free_path_along_best_axis_1e-16_ohm_m2": 10.7, "resistivity_times_mean_free_path_along_worst_axis_1e-16_ohm_m2": 41.7}, "structure": {"origin_choice": 2, "cell": {"a": 4.284, "b": 12.913, "c": 9.652}, "sites": [["La", "2a", 0.25, 0.25, 0.2348], ["La", "4e", 0.25, 0.56, 0.2506], ["Pt", "2a", 0.25, 0.25, 0.6993], ["Pt", "4e", 0.25, 0.1378, 0.9562], ["Pt", "4e", 0.25, 0.5901, 0.638], ["Zn", "2b", 0.25, 0.75, 0.0484], ["Zn", "2b", 0.25, 0.75, 0.4735], ["Zn", "4e", 0.25, 0.1029, 0.5145], ["Zn", "4e", 0.25, 0.5663, 0.9165]], "relaxed_in": "r²SCAN", "starting_structure": "a calculated one from the Alexandria database"}, "ground_state": {"method": "r²SCAN", "program": "dft", "energy_above_hull_meV_per_atom": 21, "magnetic_order": "none"}, "notes_on_the_results": {"notes": ["The plasma frequency is 4.56 eV along a, 3.07 along b and 2.08 along c, with a root mean square of 3.40. On their own k-mesh, these sums have 0.52 states per eV and atom at the Fermi level.", "The resistivity times λ is 10.7 × 10⁻¹⁶ Ω m² along a, 22.9 along b and 41.7 along c, with a harmonic mean of 18.7."]}, "run_times": {"this_property": ["r²SCAN single point with band energies, 18 runs (28 atoms, 84 k-points): from 33 s (bands at 36 k-points) to 3.3 min (bands at 320 k-points) on 16 vCPUs (Intel Xeon), summing to 41 min.", "BoltzTraP2, band interpolation and Boltzmann transport, 5 runs (28 atoms, 16 bands): from 4 s (36 irreducible k-points) to 12 s (1,232 irreducible k-points) on 4 vCPUs (AMD EPYC), summing to 35 s.", "BoltzTraP2, band interpolation and Boltzmann transport (28 atoms, 16 bands, 3,230 irreducible k-points): 41 s on 32 vCPUs (AMD EPYC).", "Together these used 11 vCPU-hours."]}}